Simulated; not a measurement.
{"formula": "Y6Sb3AsSe2", "space_group": "C2/m", "property": "plasma frequency and Fermi velocity", "method": {"name": "r²SCAN+rVV10", "program": "The DFT code and BoltzTraP2 26.3.1", "known_error": "In our tests on 28 metals, its plasma frequencies missed the measured ones by 13% in the median and were mostly too high, most of all in the magnets Fe and FeSn, at 1.7 and 2.6 times the measured."}, "notes": ["BoltzTraP2 interpolated the bands from 553 irreducible k-points. The sums over the Fermi surface are at 300 K, without spin–orbit coupling. The plasma frequency is Drude's, unscreened. All electrons are taken to have one mean free path λ, which isn't calculated. Correlations that make electrons heavier are left out."], "structure": {"cell": {"a": 7.318, "b": 12.677, "c": 7.319, "beta": 109.46}, "sites": [["Y", "4i", 0.2535, 0, 0.7399], ["Y", "8j", 0.2426, 0.3366, 0.7379], ["Sb", "2a", 0, 0, 0], ["Sb", "4g", 0, 0.3309, 0], ["As", "2d", 0, 0.5, 0.5], ["Se", "4h", 0, 0.166, 0.5]], "relaxed_in": "r²SCAN+rVV10", "starting_structure": "a calculated one from the Alexandria database"}, "values": {"plasma_frequency_eV": 3.88, "rms_fermi_velocity_1e5_m_per_s": 7.39, "resistivity_times_mean_free_path_1e-16_ohm_m2": 24.6, "lowest_plasma_frequency_eV": 3.63, "highest_plasma_frequency_eV": 4.0, "resistivity_times_mean_free_path_along_best_axis_1e-16_ohm_m2": 23.1, "resistivity_times_mean_free_path_along_worst_axis_1e-16_ohm_m2": 27.6}, "ground_state": {"method": "r²SCAN+rVV10", "program": "dft", "energy_above_hull_meV_per_atom": 17, "magnetic_order": "none"}, "notes_on_the_results": {"notes": ["The plasma frequency is 4.00 eV along b, 3.99 at 13° from [10−1] and 3.63 at 13° from [101], with a root mean square of 3.88. On their own k-mesh, these sums have 0.28 states per eV and atom at the Fermi level.", "The resistivity times λ is 23.1 × 10⁻¹⁶ Ω m² along b, 23.5 at 19° from a and 27.6 at 19° from the normal to the ab plane, with a harmonic mean of 24.6."]}, "run_times": {"this_property": ["r²SCAN+rVV10 single point with band energies, 5 runs (12 atoms, 135 k-points): from 16 s (bands at 88 k-points) to 42 s (bands at 553 k-points) on 16 vCPUs (AMD EPYC), summing to 2.2 min.", "BoltzTraP2, band interpolation and Boltzmann transport, 3 runs (12 atoms, 4 bands): from 5 s (88 irreducible k-points) to 6 s (553 irreducible k-points) on 4 vCPUs (Intel Xeon), summing to 16 s.", "Together these used 36 vCPU-minutes."]}}